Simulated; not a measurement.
{"formula": "C6H14N4O2", "space_group": "C2/c", "property": "relaxed structure and formation energy", "method": {"name": "r²SCAN+rVV10", "program": "dft", "known_error": "On molecular and organic crystals with hydrogen in our tests, none with a Hubbard U, it put 14 formation energies 0.1 eV per atom below their measured enthalpies, and made volumes 5% too small, on average. Its competing phases and elements may have used any of our builds. Put on one zero, their energies agreed within 0.13 meV per atom in nine of ten, but about one magnetic run in fifty ended in another state."}, "notes": ["The hull is built from a list of measured and predicted phases of these elements, in the same method. Most of those were relaxed by a learned potential and then loosely by DFT, which in a few left the potential's cell as it was.", "The formation energy leaves out zero-point energy, which matters with so much hydrogen, and in our tests those of compounds rich in N–H bonds lay 0.06 to 0.19 eV per atom below their measured enthalpies.", "The cohesive energy is relative to free atoms, and not to free molecules.", "An organic compound can lie far above the hull and still keep, since its bonds change only over high barriers.", "The groups are judged by their atoms' distances, and leave out bonds to metals.", "A label such as C1 counts that element's sites, in the structure's order.", "The formation energy is relative to graphite, H₂ molecules, O₂ molecules and N₂ molecules.", "Our list of phases has no other structure of this formula, so none was compared.", "In a crystal of molecules, the gap in r²SCAN+rVV10 was typically 35 to 45% narrower than by G₀W₀ in our tests."], "caution": "Some of these results are doubtful; see the notes after them.", "values": {"formation_energy_eV_per_atom": -0.389, "energy_above_hull_meV_per_atom": 60, "cohesive_energy_eV_per_atom": 4.38, "band_gap_eV": 5.61, "gap_is_direct": false, "least_direct_gap_eV": 5.74, "density_g_per_cm3": 1.46, "volume_Å3_per_atom": 7.64, "magnetic_order": "none", "covalent_groups_of_non_metals_per_formula_unit": {"C6H14N4O2": 1}, "dimensions_of_bonding": 0, "is_polar": false, "nearest_neighbours_Å": {"H–N": 1.01, "C–H": 1.09, "C–O": 1.26}, "neighbours": {"C1": "2 H at 1.10 Å (107° apart) and 2 C at 1.52 Å (C–C–C 112°)", "C2": "2 H at 1.09 and 1.10 Å (107° apart), 1 N at 1.45 Å and 1 C at 1.52 Å (N–C–C 110°)", "C3": "1 O at 1.26 Å and 2 N at 1.35 Å", "H1, H2, H3 and H5": "1 C at 1.09 to 1.10 Å", "H4": "1 N at 1.01 Å, facing 1 O at 2.08 Å (N–H···O 144°)", "H6 and H7": "1 N at 1.02 Å, facing 1 O at 1.86 to 1.91 Å (N–H···O 151 to 176°)", "O": "1 C at 1.26 Å", "N1": "1 H at 1.01 Å and 2 C at 1.35 and 1.45 Å (C–N–C 122°)", "N2": "2 H at 1.02 Å (121° apart) and 1 C at 1.35 Å"}, "lowest_mixture_of_other_formulas": [{"formula": "NH3", "space_group": "P2_13", "share_of_atoms": 0.308, "formation_energy_eV_per_atom": -0.365, "structure_is_from": "the Materials Project"}, {"formula": "NH3·H2O", "space_group": "Pbca", "share_of_atoms": 0.269, "formation_energy_eV_per_atom": -0.675}, {"formula": "NH4CH2O2N", "space_group": "Ibam", "share_of_atoms": 0.211, "formation_energy_eV_per_atom": -0.731, "structure_is_from": "the Materials Project"}, {"formula": "C", "share_of_atoms": 0.211}], "energy_above_that_mixture_meV_per_atom": 60}, "measured": ["Measured at 297 K: a = 13.092 Å, b = 7.247 Å, c = 9.288 Å and β = 103.35° (Eda et al., Journal of Molecular Structure, 2005; COD 1100991). The relaxed volume is 7.3% smaller. In the measured cell, the relaxed fractional coordinates put every atom but H within 0.10 Å of its measured place, and every H within 0.29 Å. A measured place of H is often rough, above all where it was found with X-rays, which hardly see H and put it too near the atom that it is bonded to.", "Measured: volume 8.24 Å³/atom (297 K, diffraction)."], "structure": {"cell": {"a": 12.161, "b": 7.361, "c": 9.122, "beta": 103.33}, "sites": [["C", "8f", 0.0206, 0.0781, 0.0538], ["C", "8f", 0.0796, 0.2227, 0.9814], ["C", "8f", 0.1624, 0.476, 0.5446], ["H", "8f", 0.022, 0.2752, 0.88], ["H", "8f", 0.0511, 0.1398, 0.4106], ["H", "8f", 0.0791, 0.0262, 0.1552], ["H", "8f", 0.1086, 0.361, 0.1937], ["H", "8f", 0.1522, 0.1627, 0.9467], ["H", "8f", 0.1938, 0.3779, 0.7594], ["H", "8f", 0.2384, 0.2379, 0.6259], ["O", "8f", 0.1732, 0.455, 0.4118], ["N", "8f", 0.1166, 0.3709, 0.086], ["N", "8f", 0.1956, 0.3483, 0.6513]], "relaxed_in": "r²SCAN+rVV10", "before_relaxation": {"source": "a measured one from the Crystallography Open Database", "space_group": "C2/c", "cell": {"a": 13.092, "b": 7.247, "c": 9.288, "beta": 103.35}, "sites": [["C", "8f", 0.0224, 0.0782, 0.0521], ["C", "8f", 0.0764, 0.2223, 0.9795], ["C", "8f", 0.1641, 0.4801, 0.5423], ["H", "8f", 0.029, 0.274, 0.894], ["H", "8f", 0.0354, 0.137, 0.414], ["H", "8f", 0.069, 0.038, 0.136], ["H", "8f", 0.1092, 0.361, 0.173], ["H", "8f", 0.1303, 0.167, 0.94], ["H", "8f", 0.1992, 0.38, 0.74], ["H", "8f", 0.2339, 0.255, 0.626], ["O", "8f", 0.1729, 0.458, 0.4124], ["N", "8f", 0.118, 0.3689, 0.0825], ["N", "8f", 0.2006, 0.3557, 0.648]]}}, "notes_on_the_results": {"notes": ["DFT reaches this structure both by itself and after a learned potential has taken the relaxation's first steps. No distortion of lower symmetry was looked for, except any that an order of spins or orbitals brings, so the crystal may be unstable against one.", "Its volume ends 7% smaller and its cell's a ends 7% shorter than in the measured structure from which it began. The calculation leaves out thermal and zero-point expansion.", "The strongest bonds, judged by their lengths, form separate C₆H₁₄O₂N₄ groups, and the shortest contact between those is H–O at 1.86 Å. Between atoms other than H it is O–N at 2.85 Å.", "The relaxed crystal is itself among the listed phases, and the Materials Project or the COD lists a sample in its space group.", "No moments survive from a start with parallel spins.", "The band gap is indirect, from the zone-boundary point k = (1, 0, 0) to a point near k = (0, 0.43, 0). The least direct gap lies at a point near k = (0.78, 0.17, 0.22). Here k is in the reciprocal axes of the conventional cell."]}, "run_times": {"relaxation_and_ground_state": ["The learned potential PET-MAD, first guess at the structure, which DFT may not use (52 atoms): 1.9 min on 4 vCPUs (AMD EPYC).", "r²SCAN+rVV10 single point, 2 runs (52 atoms, 30 k-points, spin-polarised): 8 to 11 s each on 16 vCPUs (AMD EPYC).", "r²SCAN+rVV10 relaxation, 5 runs (52 atoms): from 7 s (24 k-points, 2 steps) to 21 s (30 k-points, 12 steps) on 16 vCPUs (AMD EPYC), summing to 67 s.", "r²SCAN+rVV10 single point with band energies, 2 runs (52 atoms, 24 k-points): 11 s (bands at 52 k-points) and 12 s (bands at 73 k-points) on 16 vCPUs (AMD EPYC).", "Together these used 37 vCPU-minutes."]}}